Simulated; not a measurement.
{"formula": "Y2IrO6", "space_group": "P4_2/mnm", "property": "relaxed structure and formation energy", "method": {"name": "r²SCAN", "program": "our DFT code", "known_error": "On oxides and halides in our tests, it missed measured formation enthalpies by 0.07 eV per atom and volumes by 1% on average. Its competing phases and elements may have used any of our builds. Put on one zero, their energies agreed within 0.13 meV per atom in nine of ten, but about one magnetic run in fifty ended in another state."}, "notes": ["The values with spin–orbit coupling rest on a further run, with no atom moved and the spins started along c. All the others leave it out. In our tests on six compounds, our DFT code and VASP differed by 0.01 eV per atom on average in the coupling's effect on the formation energy.", "The hull is built from a list of measured and predicted phases of these elements, in the same method. Most of those were relaxed by a learned potential and then loosely by DFT, which in a few left the potential's cell as it was.", "In our tests the cohesive energies of 22 transition metals missed by 0.4 eV per atom on average, and a compound carries its elements' errors in proportion.", "A label such as O1 counts that element's sites, in the structure's order.", "The formation energy is relative to hcp Y (ferromagnetic in r²SCAN, unlike the real metal; the moments lower that metal by about 40 meV per Y atom), fcc Ir and O₂ molecules.", "Its gap is called direct or indirect in the zone of the magnetic cell, which is twice as large as the crystal's primitive cell and folds its bands.", "With spin–orbit coupling a gap in r²SCAN is usually too narrow, so it needn't be nearer the real one than the gap without.", "The magnetic orders were compared without spin–orbit coupling, which is strong on Ir, and can change which is lowest.", "r²SCAN can choose the wrong magnetic order, or give one to a crystal that really has none."], "caution": "Some of these results are doubtful; see the notes after them.", "structure": {"cell": {"a": 4.944, "c": 9.927}, "sites": [["Y", "4e", 0, 0, 0.3318], ["Ir", "2a", 0, 0, 0], ["O", "4f", 0.2755, 0.2755, 0], ["O", "8j", 0.3155, 0.3155, 0.3552]], "relaxed_in": "r²SCAN", "before_relaxation": {"source": "a calculated one from the Alexandria database", "space_group": "P4_2/mnm", "cell": {"a": 5, "c": 10.032}, "sites": [["Y", "4e", 0, 0, 0.3315], ["Ir", "2a", 0, 0, 0], ["O", "4f", 0.2757, 0.2757, 0], ["O", "8j", 0.315, 0.315, 0.3542]]}}, "values": {"formation_energy_eV_per_atom": -2.433, "energy_above_hull_meV_per_atom": 74, "cohesive_energy_eV_per_atom": 6.03, "band_gap_eV": 0.6, "gap_is_direct": false, "least_direct_gap_eV": 0.65, "density_g_per_cm3": 6.38, "volume_Å3_per_atom": 13.48, "magnetic_order": "antiferromagnetic", "kind_of_order_is_decided_in_this_method": true, "net_moment_μB_per_formula_unit": 0.0, "formation_energy_with_spin_orbit_eV_per_atom": -2.443, "band_gap_with_spin_orbit_eV": 0.49, "dimensions_of_bonding": 3, "is_polar": false, "nearest_neighbours_Å": {"Ir–O": 1.93, "Y–O": 2.22}, "neighbours": {"Y": "6 O (2 at 2.22, 2 at 2.26 and 2 at 2.29 Å) [YO₆ octahedron, angles 70 to 102°]", "Ir": "6 O at 1.93 Å [IrO₆ octahedron, angles 84 to 96°]", "O1": "1 Ir at 1.93 Å and 2 Y at 2.29 Å", "O2": "1 Ir at 1.93 Å and 2 Y at 2.22 and 2.26 Å"}, "shortest_distances_of_other_pairs_Å": {"Y–Ir": 3.29, "Y–Y": 3.34}, "lowest_mixture_of_other_formulas": [{"formula": "Y3IrO7", "space_group": "Cmcm", "share_of_atoms": 0.815, "formation_energy_eV_per_atom": -2.945, "structure_is_from": "Alexandria"}, {"formula": "IrO2", "space_group": "P4_2/mnm", "share_of_atoms": 0.111, "formation_energy_eV_per_atom": -0.949, "structure_is_from": "the Materials Project"}, {"formula": "O2", "space_group": "C2/m", "share_of_atoms": 0.074, "formation_energy_eV_per_atom": -0.028, "structure_is_from": "the Materials Project"}], "energy_above_that_mixture_meV_per_atom": 74}, "notes_on_the_results": {"notes": ["A learned potential took the relaxation's first steps, and DFT finished it. Its relaxation looked for no distortion of lower symmetry, except any that an order of spins or orbitals brings. A separate calculation of its harmonic phonons, in the same method, gave an imaginary mode. That may mean that the crystal would distort at 0 K, but in a metal or a magnet it can also be only an error of that calculation. These values are for the structure as given.", "Through its 6 O, Y shares edges with 1 Y and 1 Ir, and corners with 4 Y (Y–O–Y 119°) and 4 Ir. Through its 6 O, Ir shares edges with 2 Y, and corners with 8 Y.", "Another structure of this formula, one from Alexandria in space group P2_1/c, lies 36 meV per atom below the crystal. That structure has a formation energy of −2.468 eV per atom and 12.9 Å³ per atom, and is listed with 18 atoms in its primitive cell. On its own mesh of k-points, that structure's gap is 0.7 eV in r²SCAN (a full calculation may find another magnetic order, and a gap that differs by about 1 eV).", "Its band edges weren't searched for again with spin–orbit coupling, so its gap with that may be too wide.", "Without a U, the gap in r²SCAN of a compound with moments on an open d shell can be several times too narrow."]}, "run_times": {"relaxation_and_ground_state": ["The learned potential PET-MAD, first guess at the structure, which DFT may not use (18 atoms): 11 s on 4 vCPUs (Intel Xeon).", "Our DFT code, r²SCAN single point, 5 runs (18 atoms): from 12 s (72 k-points, light settings) to 33 s (72 k-points, spin-polarised, light settings) on 4 vCPUs, summing to 96 s.", "Our DFT code, r²SCAN single point, 6 runs (spin-polarised): from 13 s (36 atoms, 36 k-points, light settings) to 27 s (36 atoms, 54 k-points, light settings) on 16 vCPUs, summing to 1.8 min.", "Our DFT code, r²SCAN relaxation, 2 runs (spin-polarised): 15 s (18 atoms, 72 k-points, 7 steps) and 23 s (36 atoms, 36 k-points, 5 steps) on 16 vCPUs (AMD EPYC).", "Our DFT code, r²SCAN single point with band energies, 3 runs (36 atoms, spin-polarised): from 14 s (24 k-points, bands at 12 k-points) to 48 s (90 k-points, bands at 73 k-points) on 16 vCPUs (AMD EPYC), summing to 86 s.", "Our DFT code, r²SCAN+SOC single point with band energies (36 atoms, 24 k-points, bands at 12 k-points): 3.2 min on 16 vCPUs (AMD EPYC).", "Together these used 2.0 vCPU-hours."]}}